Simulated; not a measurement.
{"formula": "CaWON2", "space_group": "P1", "property": "relaxed structure and formation energy", "method": {"name": "r²SCAN", "program": "our DFT code", "known_error": "On compounds other than oxides and halides in our tests, it missed measured formation enthalpies by 0.06 eV per atom and volumes by 1.6% on average. Its competing phases and elements may have used any of our builds. Put on one zero, their energies agreed within 0.13 meV per atom in nine of ten, but about one magnetic run in fifty ended in another state."}, "notes": ["The values with spin–orbit coupling rest on a further run, with no atom moved. All the others leave it out. In our tests on six compounds, our DFT code and VASP differed by 0.01 eV per atom on average in the coupling's effect on the formation energy.", "The hull is built from a list of measured and predicted phases of these elements, in the same method. Most of those were relaxed by a learned potential and then loosely by DFT, which in a few left the potential's cell as it was.", "In our tests the cohesive energies of 22 transition metals missed by 0.4 eV per atom on average, and a compound carries its elements' errors in proportion.", "A label such as Ca1 counts that element's sites, in the structure's order.", "The formation energy is relative to fcc Ca, bcc W, O₂ molecules and N₂ molecules.", "Our list of phases has no other structure of this formula, so none was compared."], "values": {"formation_energy_eV_per_atom": -1.592, "energy_above_hull_meV_per_atom": 0, "cohesive_energy_eV_per_atom": 6.09, "band_gap_eV": 1.07, "gap_is_direct": false, "least_direct_gap_eV": 1.22, "density_g_per_cm3": 7.33, "volume_Å3_per_atom": 12.14, "magnetic_order": "none", "formation_energy_with_spin_orbit_eV_per_atom": -1.58, "band_gap_with_spin_orbit_eV": 1.06, "least_direct_gap_with_spin_orbit_eV": 1.21, "dimensions_of_bonding": 3, "is_polar": true, "nearest_neighbours_Å": {"W–N": 1.77, "W–O": 1.93, "Ca–O": 2.31}, "neighbours": {"Ca1": "1 O at 2.31 Å and 9 N at 2.50 to 3.02 Å", "Ca2": "5 O (2 at 2.41 to 2.48 and 3 at 3.02 to 3.18 Å) and 7 N at 2.45 to 3.11 Å [distorted CaO₅N₇ cuboctahedron]", "Ca3": "3 O (1 at 2.32, 1 at 2.35 and 1 at 2.43 Å) and 7 N at 2.57 to 3.14 Å [1 more O at 3.14 Å]", "Ca4": "2 O at 2.35 and 2.49 Å, 9 N at 2.44 to 3.28 Å and 8 W at 3.26 to 3.49 Å", "W1": "4 N at 1.84 to 2.25 Å and 2 O at 1.94 and 2.10 Å [WN₄O₂ octahedron, uneven bonds, angles 80 to 99°]", "W2": "5 N at 1.81 to 2.30 Å and 1 O at 2.21 Å [WN₅O octahedron, uneven bonds, angles 77 to 100°]", "W3": "4 N at 1.77 to 2.11 Å and 2 O at 1.96 and 2.33 Å [WN₄O₂ octahedron, uneven bonds, angles 79 to 101°]", "W4": "3 N (1 at 1.82, 1 at 1.83 and 1 at 2.04 Å) and 3 O (1 at 1.93, 1 at 2.13 and 1 at 2.29 Å) [WN₃O₃ octahedron, uneven bonds, angles 79 to 101°]", "O1": "2 W at 1.94 and 2.29 Å and 3 Ca (1 at 2.32, 1 at 2.49 and 1 at 3.02 Å)", "O2": "2 W at 2.10 and 2.13 Å (155° apart) and 4 Ca (2 at 2.35 to 2.43 and 2 at 3.13 to 3.14 Å)", "O3 and O4": "2 W (1 at 1.93 to 1.96 and 1 at 2.21 to 2.33 Å) and 2 Ca at 2.31 to 2.48 Å", "N1": "2 W at 1.90 and 1.99 Å (156° apart) and 4 Ca (3 at 2.45 to 2.84 and 1 at 3.28 Å)", "N2 and N8": "2 W at 1.83 to 2.04 Å (168 to 170° apart) and 4 Ca at 2.57 to 2.99 Å", "N3": "2 W at 1.83 and 2.11 Å (170° apart) and 4 Ca at 2.58 to 2.95 Å", "N4 and N5": "2 W (1 at 1.77 to 1.81 and 1 at 2.25 to 2.30 Å) and 4 Ca (2 at 2.44 to 2.64 and 2 at 3.02 to 3.15 Å)", "N6": "2 W at 1.82 and 2.04 Å (157° apart) and 3 Ca (1 at 2.47, 1 at 2.80 and 1 at 2.88 Å)", "N7": "2 W at 1.84 and 2.05 Å (161° apart) and 4 Ca (2 at 2.53 to 2.61 and 2 at 3.01 to 3.04 Å)"}, "shortest_distances_of_other_pairs_Å": {"Ca–Ca": 3.76, "W–W": 3.79}, "lowest_mixture_of_other_formulas": [{"formula": "W2N3", "space_group": "Cm", "share_of_atoms": 0.5, "formation_energy_eV_per_atom": -0.562, "structure_is_from": "the Materials Project"}, {"formula": "CaO", "space_group": "Fm-3m", "share_of_atoms": 0.4, "formation_energy_eV_per_atom": -3.219, "structure_is_from": "the Materials Project"}, {"formula": "N2", "space_group": "Pa-3", "share_of_atoms": 0.1, "formation_energy_eV_per_atom": -0.016, "structure_is_from": "the Materials Project"}], "energy_above_that_mixture_meV_per_atom": -22}, "structure": {"cell": {"a": 5.516, "b": 5.533, "c": 9.632, "alpha": 74.29, "beta": 73.61, "gamma": 60.7}, "sites": [["Ca", "1a", 0, 0, 0], ["Ca", "1a", 0.2383, 0.2488, 0.2526], ["Ca", "1a", 0.4919, 0.49, 0.4991], ["Ca", "1a", 0.7449, 0.7788, 0.7348], ["W", "1a", 0.0939, 0.1504, 0.6344], ["W", "1a", 0.3542, 0.3984, 0.8727], ["W", "1a", 0.6291, 0.6328, 0.1173], ["W", "1a", 0.8778, 0.8561, 0.3672], ["O", "1a", 0.0791, 0.9032, 0.5303], ["O", "1a", 0.5181, 0.0271, 0.5312], ["O", "1a", 0.5618, 0.3766, 0.0441], ["O", "1a", 0.7846, 0.2494, 0.3019], ["N", "1a", 0.0203, 0.4843, 0.0339], ["N", "1a", 0.2112, 0.3155, 0.7521], ["N", "1a", 0.232, 0.717, 0.255], ["N", "1a", 0.2987, 0.7505, 0.7863], ["N", "1a", 0.487, 0.9447, 0.992], ["N", "1a", 0.6839, 0.8099, 0.2595], ["N", "1a", 0.7647, 0.2073, 0.7671], ["N", "1a", 0.9605, 0.4802, 0.502]], "relaxed_in": "r²SCAN", "before_relaxation": {"source": "a calculated one from the Open Quantum Materials Database", "space_group": "P1", "cell": {"a": 5.533, "b": 5.536, "c": 9.624, "alpha": 74.07, "beta": 73.77, "gamma": 60.65}, "sites": [["Ca", "1a", 0, 0, 0], ["Ca", "1a", 0.2362, 0.2557, 0.2522], ["Ca", "1a", 0.4952, 0.4918, 0.4989], ["Ca", "1a", 0.7448, 0.7794, 0.7343], ["W", "1a", 0.0946, 0.1506, 0.6343], ["W", "1a", 0.3513, 0.4019, 0.873], ["W", "1a", 0.6246, 0.6394, 0.1171], ["W", "1a", 0.8771, 0.8604, 0.3666], ["O", "1a", 0.0818, 0.9024, 0.5262], ["O", "1a", 0.5185, 0.0344, 0.5288], ["O", "1a", 0.5664, 0.3769, 0.0404], ["O", "1a", 0.7844, 0.26, 0.299], ["N", "1a", 0.0199, 0.4936, 0.0322], ["N", "1a", 0.2026, 0.3257, 0.7495], ["N", "1a", 0.2304, 0.7227, 0.2491], ["N", "1a", 0.299, 0.7589, 0.7833], ["N", "1a", 0.4823, 0.9531, 0.9868], ["N", "1a", 0.6794, 0.8208, 0.2553], ["N", "1a", 0.7595, 0.2113, 0.7631], ["N", "1a", 0.9585, 0.4847, 0.4971]]}}, "notes_on_the_results": {"notes": ["DFT reaches this structure both by itself and after a learned potential has taken the relaxation's first steps. No distortion of lower symmetry was looked for, except any that an order of spins or orbitals brings, so the crystal may be unstable against one.", "Through its 1 to 5 O and 7 to 9 N, each Ca shares faces with 6 Ca and 4 to 8 W, edges with 0 to 4 W, and corners with 7 to 11 Ca. Through its 1 to 3 O and 3 to 5 N, each W shares faces with 5 to 6 Ca, edges with 2 to 3 Ca, and corners with 6 W (W–N/O–W 138 to 170°).", "No moments survive from a start with parallel spins.", "The band gap is indirect, from the zone-boundary point k = (0.5, 0.5, 0) to Γ. The least direct gap lies at Γ. Here k is in the reciprocal axes of the conventional cell.", "At its size, the gap in r²SCAN is typically 20 to 40% too narrow, by our tests, and can be under half the real one."]}, "run_times": {"relaxation_and_ground_state": ["The learned potential PET-MAD, first guess at the structure, which DFT may not use (20 atoms): 19 s on 4 vCPUs (AMD EPYC).", "Our DFT code, r²SCAN single point, 3 runs (20 atoms): from 12 s (40 k-points, spin-polarised) to 20 s (168 k-points) on 16 vCPUs (AMD EPYC), summing to 44 s.", "Our DFT code, r²SCAN single point (20 atoms, 24 k-points): 16 s on 4 vCPUs (AMD EPYC).", "Our DFT code, r²SCAN relaxation, 2 runs (20 atoms): 14 s (32 k-points, 8 steps) and 16 s (40 k-points, 9 steps) on 16 vCPUs (AMD EPYC).", "Our DFT code, r²SCAN single point with band energies (20 atoms, 32 k-points, bands at 133 k-points): 27 s on 16 vCPUs (AMD EPYC).", "Our DFT code, r²SCAN single point with band energies (20 atoms, 32 k-points, bands at 14 k-points): 37 s on 4 vCPUs (AMD EPYC).", "Our DFT code, r²SCAN+SOC single point with band energies (20 atoms, 24 k-points, bands at 13 k-points): 30 s on 16 vCPUs (AMD EPYC).", "Together these used 40 vCPU-minutes."]}}